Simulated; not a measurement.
{"formula": "Sc8C3ON3", "space_group": "R-3m", "property": "plasma frequency and Fermi velocity", "method": {"name": "r²SCAN", "program": "The DFT code and BoltzTraP2 26.3.1", "known_error": "In our tests on 28 metals, its plasma frequencies missed the measured ones by 13% in the median and were mostly too high, most of all in the magnets Fe and FeSn, at 1.7 and 2.6 times the measured."}, "notes": ["BoltzTraP2 interpolated the bands from 288 irreducible k-points. The sums over the Fermi surface are at 300 K, without spin–orbit coupling. The plasma frequency is Drude's, unscreened. All electrons are taken to have one mean free path λ, which isn't calculated. Correlations that make electrons heavier are left out."], "values": {"plasma_frequency_eV": 2.6, "rms_fermi_velocity_1e5_m_per_s": 2.7, "resistivity_times_mean_free_path_1e-16_ohm_m2": 23.8, "lowest_plasma_frequency_eV": 2.24, "highest_plasma_frequency_eV": 2.76, "resistivity_times_mean_free_path_along_best_axis_1e-16_ohm_m2": 22.3, "resistivity_times_mean_free_path_along_worst_axis_1e-16_ohm_m2": 27.6}, "structure": {"cell": {"a": 6.459, "c": 15.853}, "sites": [["Sc", "6c", 0, 0, 0.2521], ["Sc", "18h", 0.1639, 0.8361, 0.5824], ["C", "9d", 0.5, 0, 0.5], ["O", "3b", 0, 0, 0.5], ["N", "9e", 0.5, 0, 0]], "relaxed_in": "r²SCAN", "starting_structure": "a calculated one from the Alexandria database"}, "ground_state": {"method": "r²SCAN", "program": "dft", "energy_above_hull_meV_per_atom": 105, "magnetic_order": "none"}, "notes_on_the_results": {"notes": ["The plasma frequency is 2.76 eV in the ab plane and 2.24 along c, with a root mean square of 2.60. On their own k-mesh, these sums have 0.45 states per eV and atom at the Fermi level.", "The resistivity times λ is 22.3 × 10⁻¹⁶ Ω m² in the ab plane and 27.6 along c, with a harmonic mean of 23.8."]}, "run_times": {"this_property": ["r²SCAN single point with band energies (15 atoms, 6×6×6 k-mesh, bands at 44 k-points): 15 s on 4 vCPUs (AMD EPYC).", "r²SCAN single point with band energies, 4 runs (15 atoms, 6×6×6 k-mesh): from 8 s (bands at 116 k-points) to 18 s (bands at 320 k-points) on 16 vCPUs (AMD EPYC), summing to 55 s.", "BoltzTraP2, band interpolation and Boltzmann transport, 3 runs (15 atoms, 7 bands): from 3 s (44 irreducible k-points) to 3 s (288 irreducible k-points) on 4 vCPUs (AMD EPYC), summing to 9 s.", "Together these used 16 vCPU-minutes."]}}